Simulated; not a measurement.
{"formula": "Tl2Ag2ZrS4", "space_group": "C2/m", "property": "spin–orbit splittings at the band edges", "method": {"name": "r²SCAN with spin–orbit coupling", "program": "dft", "known_error": "In our tests on 11 semiconductors with no atom heavier than tellurium, r²SCAN's split-off energies were typically 5% under the measured ones (in Carrier and Wei, arXiv:cond-mat/0403409), while its gaps are usually too narrow, and its spin splittings have had only one test against measurement (Sakano et al., arXiv:1205.3005)."}, "notes": ["The bands, and so the gap, were made self-consistent with spin–orbit coupling, with no atom moved.", "The crystal has an inversion, which with time reversal keeps every level twofold, so no band's spins are split.", "Coordinates of k are in the reciprocal axes of the conventional cell.", "The remaining notes are on the crystal's structure and ground state.", "r²SCAN puts Cu's and Ag's filled d levels too high, so such a compound's gap is typically 0.6 to 1.1 eV too narrow, and can close."], "values": {"r²SCAN_gap_without_the_coupling_eV": 1.01, "r²SCAN_gap_with_the_coupling_eV": 1.01, "valence_top_at": "zone-boundary point k = (1, 0, 0)", "conduction_bottom_at": "Γ", "valence_spin_splitting_meV": 0, "valence_spin_splitting_coefficient_α_eV_Å": 0, "conduction_spin_splitting_meV": 0, "conduction_spin_splitting_coefficient_α_eV_Å": 0}, "structure": {"cell": {"a": 14.958, "b": 3.902, "c": 7.695, "beta": 111.76}, "sites": [["Tl", "4i", 0.142, 0, 0.5672], ["Ag", "4i", 0.3228, 0, 0.0403], ["Zr", "2a", 0, 0, 0], ["S", "4i", 0.1869, 0, 0.1914], ["S", "4i", 0.4981, 0, 0.2277]], "relaxed_in": "r²SCAN", "starting_structure": "a calculated one from the Alexandria database"}, "ground_state": {"method": "r²SCAN", "program": "dft", "energy_above_hull_meV_per_atom": 38, "magnetic_order": "none"}, "notes_on_the_results": {"notes": ["Without the coupling, neither edge is a threefold level that lies clear of the other bands, so no split-off energy is given."]}, "run_times": {"this_property": ["r²SCAN+SOC single point with band energies (9 atoms, 48 k-points, with a search for the band edges over many further k-points): 14 s on 16 vCPUs (Intel Xeon)."]}}